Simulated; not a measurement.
{"formula": "SrCrO4", "space_group": "I4_1/a", "property": "point defect", "of": {"defect": "Y on Sr's site"}, "method": {"name": "r²SCAN supercell at one k-point, searched from several starting structures in PBEsol, corrected for its size, and set against HSE06's band edges", "program": "VASP 6.6.1, with our DFT code for the band edges and the permittivity, and pydefect 0.10.1 for the correction"}, "notes": ["Charges from +1 to −1 were calculated, in a supercell of 60 atoms whose images lie 10.3 Å apart. There, at one mean-value k-point, away from Γ, VASP relaxed nine defect structures with PBEsol, and then, with r²SCAN, the best at each charge that the defect held. A relaxation stops, often at its first step in the second functional, once it is predicted to gain under 4 meV more in the first or 8 meV in the second, and that gain is counted. One that runs out of steps may have up to 50 meV left. The size correction (after Kumagai and Oba) uses a static permittivity of 8.1 to 12.0 by axis.", "The remaining notes are on the crystal's structure and ground state.", "In a chromate or an alkali metal's vanadate, the gap in r²SCAN can be too wide, as four were by 15 to 23% in our tests."], "caution": "Some of these results are doubtful; see the notes after them.", "structure": {"origin_choice": 2, "cell": {"a": 5.189, "c": 12.325}, "sites": [["Sr", "4a", 0, 0.25, 0.125], ["Cr", "4b", 0, 0.25, 0.625], ["O", "16f", 0.1067, 0.0101, 0.6995]], "relaxed_in": "r²SCAN", "starting_structure": "a calculated one from the Open Quantum Materials Database"}, "values": {"host_band_gap_eV": 3.85, "stable_charges": [1, 0], "further_charges_may_be_stable": true, "transition_levels": [{"charges": "+1/0", "above_valence_band_eV": 2.84, "below_conduction_band_eV": 1.01, "kind": "electron localised at the defect"}], "formation_energy_with_fermi_level_at_valence_band_top_eV": {"+1": -2.38, "0": 0.46}, "formation_energy_with_fermi_level_in_mid_gap_eV": -0.46, "growth_for_these_energies": {"favours_the_defect": "most", "chemical_potentials_from_elements_at_0_K_eV": {"Y": -8.03, "Sr": -6.11}, "in_equilibrium_with": ["O₂ gas at 1000 K and 1 bar", "solid YCrO₃ from the Materials Project"]}, "unpaired_electrons": {"+1": 0, "0": 1}, "capture_of_a_carrier": {"charge_before": 0, "captures": "hole", "zero_phonon_line_eV": 2.84, "relaxation_energy_eV": 0.83, "mean_phonon_energy_meV": 80, "huang_rhys_factor": 10.3, "classical_barrier_to_nonradiative_capture_eV": 1.22, "emission_peak_if_radiative_eV": 2.01, "emission_width_at_300_K_eV": 0.64}}, "ground_state": {"method": "r²SCAN", "program": "our DFT code", "energy_above_hull_meV_per_atom": 14, "magnetic_order": "none"}, "notes_on_the_results": {"notes": ["Aligned by the mean electrostatic potential, HSE06's valence-band top lies 0.68 eV below r²SCAN's, and its conduction-band bottom 0.47 eV above r²SCAN's, whose gap is 2.70 eV with the supercell's settings. Unless it is said below, a deep level stays put while those edges move, so its depth changes by that edge's shift.", "At the level (+1/0) the electron is localised on a single Cr (one with 4 O neighbours). Its energy is taken from the orbital that it fills, in the distorted cell with that orbital empty, since r²SCAN would spread it out, and moves with the conduction-band bottom from r²SCAN to HSE06. It isn't known whether the defect can turn negative, since no starting structure put a second electron into the first one's distortion.", "At a charge of +1, it has 8 O at 2.38 to 2.44 Å, where Sr had 8 O at 2.61 Å. At a charge of 0 the defect has the localised electron. 69% of its orbital is on one Cr, with 22% in all on three O nearby. The Cr's 4 bonds to O, of 1.64 to 1.67 Å, lengthen by 0.05 Å.", "At a charge of 0 the defect can capture a hole from the valence-band top, which frees 2.84 eV. The atoms then move, by 2.0 amu^½ Å in mass-weighted distance, and give 0.83 eV to phonons, so the emission peaks at 2.01 eV. Of that relaxation, 0.34 eV is the correction for the cell's size, mostly for the ions' polarisation beyond it. The motion and its forces are only those within the cell. By the forces that set off that motion, the phonons' mean energy is 80 meV, and so the Huang–Rhys factor is 10. That makes the band 0.61 eV wide at half its height in the cold, and 0.64 eV at 300 K. The two states' parabolas cross 1.2 eV up, which is the classical barrier to capture without light. Any error in HSE06's gap passes into these energies. Stiff modes rule the phonons' mean energy, so the Huang–Rhys factor is a lower bound. The hole is taken from its band's edge, though by this method it first traps itself in this crystal, by 0.45 eV, which would lower the zero-phonon line by as much. In our tests in GaN, this method's emission peaks were 0.15 to 0.9 eV too low.", "At a charge of −1 the extra electrons spread widely from each of the search's usual starting structures that settled in PBEsol, whose conduction band lies too low. So three distorted starting structures were relaxed again at a k-point where that band lies 0.12 eV higher. None gave a settled structure with those electrons localised in the gap. A DX centre isn't ruled out.", "By this method an electron also traps itself in the perfect crystal, by 0.63 eV, so no more than the rest of its depth binds it to the defect.", "O₂ is taken as no richer than at 1000 K and 1 bar, and all else is at 0 K. With the Fermi level less than 2.38 eV above the valence-band top its energy is below zero, so it would form until it had pushed the Fermi level back.", "Only the nearest neighbours are listed, so longer bonds may be left out. Where Y has a partly filled d shell, its levels are less sure, since r²SCAN misplaces such a shell. In such a compound of Cr, HSE06's gap may be too wide as well as too narrow, and the levels' depths err with it. The edges' error also passes into the formation energies of charged states, and of those with a shallow or localised carrier.", "The remaining notes are on the crystal's structure and ground state.", "The crystal lies 14 meV per atom above another structure of this formula, a measured one (COD 9014695) in space group P2_1/c."], "on_the_method": {"known_error": "Twenty donors' levels were 0.15 eV from measured ones on average, but the seven deeper than 0.1 eV were 0.4 off and the worst 1.4; formation energies were 0.5 eV off for Schottky and Frenkel pairs, nearly all in halides, and a like calculation of neutral oxygen vacancies was 0.8 eV off."}}, "run_times": {"this_property": ["Our DFT code, r²SCAN single point (12 atoms, 75 k-points): 6 s on 4 vCPUs (Intel Xeon 6975P-C).", "Our DFT code, HSE06 single point with band energies (12 atoms, 75 k-points, bands at 2 k-points): 30 s on 16 vCPUs (Intel Xeon).", "Our DFT code, r²SCAN single point with band energies (12 atoms, 128 k-points, bands at 4 k-points): 11 s on 4 vCPUs (Intel Xeon).", "Our DFT code, r²SCAN DFPT Γ-point phonons, permittivity and Born charges with their ground state (12 atoms, 128 k-points, further k-points of its own for the field's response): 23 s on 16 vCPUs (AMD EPYC).", "pydefect, finite-size charge corrections, 15 runs: 2 to 3 s each on 4 vCPUs, summing to 37 s.", "Its runs, timed or not, include those on the perfect crystal, and any on an element, but not those behind its hull of competing phases."]}}